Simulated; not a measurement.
{"formula": "Sr2RhSbO6", "space_group": "P2_1/c", "property": "point defect", "of": {"defect": "Sr on Rh's site"}, "method": {"name": "r²SCAN supercell at one k-point, searched from several starting structures in PBEsol, corrected for its size, and set against HSE06's band edges", "program": "VASP 6.6.1, with our DFT code for the band edges and the permittivity, and pydefect 0.10.1 for the correction", "known_error": "This sort of defect wasn't checked systematically, but donors' levels deeper than 0.1 eV were 0.4 eV from measured ones on average, and anion vacancies' 0.6 eV, and localised holes were up to 0.8 eV too deep; formation energies were 0.5 eV off for Schottky and Frenkel pairs, nearly all in halides, and a like calculation of neutral oxygen vacancies was 0.8 eV off."}, "notes": ["Charges from +1 to −1 were calculated, in a supercell of 80 atoms whose images lie 11.2 Å apart. There, at one mean-value k-point, away from Γ, VASP relaxed eight defect structures with PBEsol, and then, with r²SCAN, the best at each charge that the defect held. A relaxation stops, often at its first step in the second functional, once it is predicted to gain under 4 meV more in the first or 8 meV in the second, and that gain is counted. One that runs out of steps may have up to 50 meV left. The size correction (after Kumagai and Oba) uses a static permittivity of 14.4 to 15.7 by axis.", "O₂ is taken as no richer than at 1000 K and 1 bar, and all else is at 0 K.", "Only the nearest neighbours are listed, so longer bonds may be left out."], "caution": "Some of these results are doubtful; see the notes after them.", "structure": {"cell": {"a": 5.649, "b": 5.61, "c": 9.743, "beta": 125.35}, "sites": [["Sr", "4e", 0.2438, 0.0292, 0.7491], ["Rh", "2a", 0, 0, 0], ["Sb", "2d", 0.5, 0, 0.5], ["O", "4e", 0.1867, 0.2125, 0.464], ["O", "4e", 0.253, 0.7211, 0.464], ["O", "4e", 0.3238, 0.0086, 0.255]], "relaxed_in": "r²SCAN", "starting_structure": "a calculated one from the Alexandria database"}, "values": {"host_band_gap_eV": 2.03, "stable_charges": [0, -1], "further_charges_may_be_stable": true, "transition_levels": [{"charges": "0/-1", "above_valence_band_eV": 0.36, "below_conduction_band_eV": 1.67, "kind": "hole localised at the defect"}], "formation_energy_with_fermi_level_at_valence_band_top_eV": {"0": 2.16, "-1": 2.52}, "formation_energy_with_fermi_level_in_mid_gap_eV": 1.51, "growth_for_these_energies": {"favours_the_defect": "most", "chemical_potentials_from_elements_at_0_K_eV": {"Sr": -4.79, "Rh": -0.41}, "in_equilibrium_with": ["the phases into which the crystal would decompose, in its place", "solid SrRh₂O₄ (structure by analogy)", "solid Sr₆Sb₂O₁₁ (structure by analogy)", "solid Sr₂Sb₂O₇ from the Materials Project", "solid Sr₆Rh₅O₁₅ from the Materials Project"]}, "opposite_growth": {"chemical_potentials_from_elements_at_0_K_eV": {"Sr": -4.51, "Rh": 0.0}, "in_equilibrium_with": ["the phases into which the crystal would decompose, in its place", "elemental Rh", "solid SrRh₂O₄ (structure by analogy)", "solid Sr₆Sb₂O₁₁ (structure by analogy)", "solid Sr₂Sb₂O₇ from the Materials Project"], "adds_to_formation_energy_eV": 0.14}, "unpaired_electrons": {"0": 1, "-1": 0}}, "ground_state": {"method": "r²SCAN", "program": "our DFT code", "energy_above_hull_meV_per_atom": 19, "magnetic_order": "none"}, "notes_on_the_results": {"notes": ["Aligned by the mean electrostatic potential, HSE06's valence-band top lies 1.05 eV below r²SCAN's, and its conduction-band bottom 0.19 eV above r²SCAN's, whose gap is 0.79 eV with the supercell's settings. These values leave out spin–orbit coupling, which narrows the ground state's gap by 0.04 eV. Unless it is said below, a deep level stays put while those edges move, so its depth changes by that edge's shift.", "At the level (0/−1) the hole is localised on and around one Rh (one with 6 O neighbours). Its energy is taken from the orbital that it empties, in the distorted cell with that orbital filled, since r²SCAN would spread it out, and moves with the valence-band top from r²SCAN to HSE06. In our tests holes that spread this far over their neighbours came out 0.2 to 0.3 eV too deep in a cell of the usual size. It isn't known whether the defect can turn positive, since no starting structure put a second hole into the first one's distortion.", "At a charge of −1, it has 6 O at 2.27 Å, where Rh had 6 O at 2.07 Å. At a charge of 0 the defect has the localised hole. 29% of its orbital is on one Rh, with 29% on another Rh, 5.6 Å away. The first Rh's 6 bonds to O, of 2.04 Å, shorten by 0.02 Å.", "These energies put the crystal 19 meV per atom above its competing phases of other formulas, which is within the functional's error, so it is taken as level with them, which narrows the chemical potentials' range or fixes them.", "The following capture's numbers are only for information, and aren't settled, since the carrier is loosely trapped, and in GaN such a one's emission came out 0.8 eV too low. At a charge of 0 the defect can capture an electron from the conduction-band bottom, which frees 1.67 eV. The atoms then move, by 1.2 amu^½ Å in mass-weighted distance, and give 0.27 eV to phonons, so the emission peaks at 1.40 eV. Of that relaxation, 0.14 eV is the correction for the cell's size, mostly for the ions' polarisation beyond it. The motion and its forces are only those within the cell. By the forces that set off that motion, the phonons' mean energy is 67 meV, and so the Huang–Rhys factor is 4.0. That makes the band 0.32 eV wide at half its height in the cold, and 0.34 eV at 300 K. The two states' parabolas cross 1.8 eV up, which is the classical barrier to capture without light. Any error in HSE06's gap passes into these energies.", "The remaining notes are on the crystal's structure and ground state.", "In our tests on compounds of Rh, Ir, Pd, Pt or Au with oxygen or a halogen, so narrow a gap in r²SCAN was typically 45 to 65% narrower than HSE06's, which may itself be too wide."]}, "run_times": {"this_property": ["Our DFT code, r²SCAN single point (20 atoms, 36 k-points): 11 s on 4 vCPUs (Intel Xeon).", "Our DFT code, HSE06 single point with band energies (20 atoms, 75 k-points, bands at 1 k-point): 3.1 min on 16 vCPUs (Intel Xeon).", "Our DFT code, r²SCAN single point with band energies (20 atoms, 80 k-points, bands at 4 k-points): 16 s on 4 vCPUs (Intel Xeon).", "Our DFT code, r²SCAN DFPT Γ-point phonons, permittivity and Born charges with their ground state (20 atoms, 96 k-points, further k-points of its own for the field's response): 2.6 min on 16 vCPUs (Intel Xeon).", "pydefect, finite-size charge corrections, 10 runs: 2 to 3 s each on 4 vCPUs (AMD EPYC), summing to 28 s.", "Its runs, timed or not, include those on the perfect crystal, and any on an element, but not those behind its hull of competing phases."]}}